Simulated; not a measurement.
{"formula": "Mn2FeNbO6", "space_group": "R3", "property": "lattice thermal conductivity", "of": {"temperature_K": 600}, "method": {"name": "the phonons' Boltzmann equation with three-phonon, four-phonon and isotope scattering but none by spins, and wave-like tunnelling between branches, on forces from r²SCAN+U", "program": "The DFT code, phono3py 4.13 and FourPhonon 1.3, with our own scripts for the force constants", "known_error": "In our test of r²SCAN near 300 K on 7 crystals with such strongly damped phonons, it was typically a factor of 1.4 from the measured value, and mostly too low. None of those was a metal or a magnet, or held hydrogen."}, "notes": ["The crystal is taken as perfectly ordered, and any mixing of its elements on one kind of site, as in a solid solution, would usually lower the conductivity, and greatly if their masses differ widely.", "The conductivity is a mean over directions, for the perfect lattice as it is at 0 K, whether or not that survives to this temperature.", "The force constants were fitted to the forces in 70 randomly displaced supercells, with Born charges found by perturbation theory with PBEsol+U, on the crystal as relaxed in that, with a U of 3.5 eV on Fe and 3.9 eV on Mn.", "The forces are those of the antiferromagnetic state that was calculated, at 0 K. Heat that the spins carry is left out, and so is their scattering of phonons. That scattering would lower the lattice's part, above all where the spins are disordered. In our test at 300 K, MnF₂, MnO and MnTe, and NiO and Fe₂O₃ with a U, came out at 0.7 to 1.4 times their measured conductivities, but Cr₂O₃ at 3.4 times.", "The strongest bonds set the cubic forces' share, which says little of a loosely held atom.", "The carriers' medians are weighted by the heat that each mode carries, and that of the free path needn't be the product of the other two. These medians follow whichever modes still carry the heat, so more scattering can raise them.", "Branches are counted from the lowest at each wavevector.", "The phonons' mesh has 1,089 wavevectors, and a listed mode's share of the heat is that of all its equivalent wavevectors together. The modes nearest Γ also stand for the longer waves that the mesh misses, so their shares, and those of the lowest frequencies, depend on the mesh.", "Tunnelling between branches is in the conductivity, and is left out of the shares of the heat and of the medians.", "An element's sites are numbered in the order in which the structure lists them.", "The heat capacity and the diffusivity too are the vibrations' alone.", "Wavevectors q are in the reciprocal axes of the conventional cell.", "The remaining notes are on the crystal's structure and ground state.", "A non-collinear magnetic order, of which none was calculated, may be lower.", "In our tests on oxides, the gap in r²SCAN with a U missed measured ones by 0.5 eV on average, and was about as often too wide as too narrow.", "r²SCAN+U can choose the wrong magnetic order, or give one to a crystal that really has none."], "caution": "Some of these results are doubtful; see the notes after them.", "values": {"conductivity_W_per_m_K": 2.8, "conductivity_by_axis_W_per_m_K": {"a": 2.9, "b": 2.9, "c": 2.6}, "isotopically_pure_conductivity_W_per_m_K": 2.8, "conductivity_in_100_nm_grains_W_per_m_K": 2.4, "conductivity_by_axis_within_one_100_nm_grain_W_per_m_K": {"a": 2.5, "b": 2.5, "c": 2.2}, "frequency_below_which_heat_is_carried_in_100_nm_grains_cm-1": {"50%": 79, "90%": 198}, "percent_of_heat_by_the_lowest_three_branches_in_100_nm_grains": 74, "lattice_thermal_diffusivity_mm2_per_s": 0.8, "isochoric_heat_capacity_MJ_per_m3_K": 3.48, "heat_carriers": {"median_free_path_nm": 14, "median_speed_km_per_s": 3.5, "median_lifetime_ps": 3.3, "percent_of_heat_capacity_that_carries_half_the_heat": 0.42}, "frequency_below_which_heat_is_carried_cm-1": {"50%": 70, "90%": 186}, "percent_of_heat_by_frequency_cm-1": {"0 to 50": 33, "50 to 100": 39, "100 to 150": 11, "150 to 200": 9, "200 to 250": 2, "250 to 300": 2, "over 300": 3}, "percent_of_heat_by_branch": {"1": 18, "2": 32, "3": 29, "4": 2, "5": 3, "6": 2, "7 to 30": 13}, "modes_that_carry_the_most_heat": [{"branch": 3, "at": "q = (1/11, 0, 0)", "equivalent_wavevectors": 6, "frequency_cm-1": 49, "speed_km_per_s": 7.3, "lifetime_ps": 10, "percent_of_heat": 9.1}, {"branch": 3, "at": "q = (0, 0, 1/3)", "equivalent_wavevectors": 2, "frequency_cm-1": 54, "speed_km_per_s": 6.6, "lifetime_ps": 14, "percent_of_heat": 4.8}, {"branch": 2, "at": "q = (1/11, 0, 0)", "equivalent_wavevectors": 6, "frequency_cm-1": 25, "speed_km_per_s": 3.7, "lifetime_ps": 20, "percent_of_heat": 4.4}, {"branch": 2, "at": "q = (1/11, 0, 1/3)", "equivalent_wavevectors": 6, "frequency_cm-1": 38, "speed_km_per_s": 3.6, "lifetime_ps": 20, "percent_of_heat": 4.2}, {"branch": 3, "at": "q = (1/11, 0, 1/3)", "equivalent_wavevectors": 6, "frequency_cm-1": 72, "speed_km_per_s": 6.7, "lifetime_ps": 4.1, "percent_of_heat": 3.0}, {"branch": 2, "at": "q = (0, 1/11, 1/3)", "equivalent_wavevectors": 6, "frequency_cm-1": 39, "speed_km_per_s": 3.6, "lifetime_ps": 13, "percent_of_heat": 2.7}, {"branch": 1, "at": "q = (0, 1/11, 1/3)", "equivalent_wavevectors": 6, "frequency_cm-1": 37, "speed_km_per_s": 3.6, "lifetime_ps": 12, "percent_of_heat": 2.5}, {"branch": 3, "at": "q = (0, 1/11, 1/3)", "equivalent_wavevectors": 6, "frequency_cm-1": 70, "speed_km_per_s": 6.5, "lifetime_ps": 3.4, "percent_of_heat": 2.4}], "heat_capacity_weighted_anharmonic_linewidth_percent_of_frequency": 6.9, "cubic_forces_at_classical_thermal_displacements_percent_of_harmonic": 23, "four_phonon_percent_of_heat_carrying_phonons_scattering": 13, "tunnelling_percent_of_conductivity": 28}, "structure": {"cell": {"a": 5.263, "c": 13.979}, "sites": [["Mn", "3a", 0, 0, 0], ["Mn", "3a", 0, 0, 0.4939], ["Fe", "3a", 0, 0, 0.719], ["Nb", "3a", 0, 0, 0.2156], ["O", "9b", 0.0491, 0.3416, 0.2804], ["O", "9b", 0.0529, 0.7011, 0.7816]], "relaxed_in": "r²SCAN+U (U = 1.7 eV on Mn and 2.5 eV on Fe)", "starting_structure": "a calculated one from the Materials Project"}, "ground_state": {"method": "r²SCAN+U", "program": "dft", "energy_above_hull_meV_per_atom": 36, "magnetic_order": "antiferromagnetic"}, "notes_on_the_results": {"notes": ["The conductivity would be 11% higher without four-phonon scattering, and unchanged in the relaxation-time approximation.", "Our own correction for the longest sound waves, which phono3py's mesh samples poorly, gives 11% of the conductivity.", "The grains' walls are taken to scatter every phonon. The conductivity in grains includes 0.78 W/(m K) of tunnelling, which was calculated again with the walls' scattering added to the modes' widths. The values by axis within one grain include tunnelling.", "Tunnelling isn't calculated again for the mean values without four-phonon scattering and with one isotope of each element, but is held at 0.78 W/(m K).", "By the fitted force constants, the lowest optical mode at Γ is 138 cm⁻¹, moving the atoms mostly along c, with 81% of its kinetic energy on Mn (72% on Mn2) and 14% on Nb; and the lowest mode of the waves that double the cell, at q = (0, 1/2, 1), is 99 cm⁻¹, with 46% of its kinetic energy on Mn (24% on Mn1 and 22% on Mn2), 32% on Nb and 16% on O. A mode can be low because its atoms are heavy, so these shares needn't show which atom is held most loosely.", "At 600 K its phonons are strongly damped. Heat then also shifts their frequencies, which is left out, and can change the value by a third or more.", "A separate calculation of its harmonic spectrum, by frozen waves, found no imaginary mode at its own wavevectors."]}, "run_times": {"this_property": ["Drawing of randomly displaced supercells: 3 s on 4 vCPUs (AMD EPYC).", "r²SCAN+U single point, 74 runs (spin-polarised): from 16 s (60 atoms, 2×2×2 k-mesh) to 96 s (100 atoms, 16 k-points) on 16 vCPUs, summing to 51 min.", "PBEsol+U single point (20 atoms, 49 k-points, spin-polarised): 9 s on 4 vCPUs (AMD EPYC).", "PBEsol+U single point (20 atoms, 196 k-points, spin-polarised): 16 s on 16 vCPUs (AMD EPYC).", "PBEsol+U relaxation (20 atoms, 49 k-points, spin-polarised, 6 steps): 12 s on 16 vCPUs (AMD EPYC).", "PBEsol+U single point with band energies, 2 runs (20 atoms, 196 k-points, spin-polarised): 19 s (bands at 47 k-points) and 23 s (bands at 23 k-points) on 16 vCPUs (AMD EPYC).", "PBEsol+U DFPT permittivity and Born charges with their ground state (20 atoms, 64 k-points, further k-points of its own for the field's response, spin-polarised): 45 s on 16 vCPUs (AMD EPYC).", "phono3py and FourPhonon, phonon Boltzmann transport with three-phonon scattering and randomly sampled four-phonon processes, after a fit of force constants to given forces (10 atoms, 1,089 three-phonon q-points): 4.5 min on 16 vCPUs (AMD EPYC).", "Together these used 15 vCPU-hours."]}}